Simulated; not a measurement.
{"step": "HCO* → CH* + O*", "face": "Mo₅Si₃(110)", "about": "Part of a network of reactions for the thermal atomic layer deposition of Mo5Si3 on itself. The slab was cut from the crystal at rev-vdW-DF2's lattice (a = 9.661, c = 4.905 Å), and is 6.8 Å thick, with its lowest 39% of atoms held and Si outermost. In rev-vdW-DF2 it had the lowest surface energy of 18 endings of 3 low-index faces that aren't polar, each in its smallest cell, at chemical potentials midway between those of the film's equilibria with its two neighbouring solids. In rev-vdW-DF2's tests of this slab with Cl, CO and an adatom, a finer k-mesh than the energies' moved an energy of adsorption by up to 0.01 eV (0.7%), a wider cell (where the site was the same) by 0.010 eV (0.5%), and more held layers by 0.11 eV (5.8%), where the percentages are of those energies' mean size.", "method": "Plane-wave PAW DFT in our DFT code. rev-vdW-DF2 made the structures and vibrations, from starts that learned potentials proposed, and r²SCAN+rVV10, optB88-vdW and RPBE are single points on those structures. optB88-vdW is close kin to rev-vdW-DF2, so their agreement shows little, and RPBE has no dispersion, so it binds large fragments too weakly. A star marks what is adsorbed. Each fragment is alone in its cell on a clean face, where a film that grows is crowded and rough. Energies are electronic, with no zero-point energy unless they say so. The slab is Mo30Si24, with its lowest 21 atoms held, in a cell of 1.01 nm² by 22.5 Å, with a dipole correction. Its k-mesh is 2×2 shifted for structures and 3×3 for energies, which are extrapolated from a Gaussian smearing of 0.2 eV. Each energy had a search for lower electronic states. rev-vdW-DF2's also tested for a magnet, and the other methods have spin only where it found one. Wavenumbers are with the slab held still, so by the reduced mass the stretch of a bond to one of its atoms is too low, by up to about half where that atom is much the lighter. Reactants and products are each at their lowest found, and apart, from runs that aren't among those timed here. Atoms count as bonded within 1.22 times the sum of their covalent radii plus 0.1 Å, and hollows of different stacking aren't told apart.", "search": "The learned potential PET-MAD began 18 scans and 40 guesses with the bonds half made, and refined the lowest, which it also tried at 24 other places. Another learned potential climbed from 32 copies of the lowest tops. DFT tried 3 of the lowest paths, and a lower one may exist. Moves between sites and conformers are taken to be faster than the step. One calculator jumped between all these structures, which is the likely cause of any warning on its trajectory's energy.", "known_errors": ["Against 15 barriers of small molecules on Ru, Rh, Ir and NiAl, derived from measurements (three are those of functionals that match molecular beams, one of them RPBE), the mean absolute error was 0.41 eV (46% of the mean size) in rev-vdW-DF2, 0.50 (55%) in r²SCAN+rVV10, 0.35 (39%) in optB88-vdW and 0.16 (18%) in RPBE. On average rev-vdW-DF2 put the 7 from the gas 0.56 eV (77%) too low, the 5 splittings on the surface 0.29 eV (31%) too low and the 3 recombinations 0.28 eV (22%) too high. In rev-vdW-DF2, 29 differences between them of over 0.2 eV (0.87 on average) were 58% off, and 86% had the right sign. So rev-vdW-DF2 missed our pass mark (0.2 eV and 25%, with differences under 50% off and 85% right in sign). RPBE met it. Trends between faces are barely tested. No measured case had a halogen, a precursor or a large ligand, or was on Mo or a silicide.", "A random 162 steps were searched again on PET-MAD alone, about three times as hard and from another seed. In rev-vdW-DF2 its top was over 0.1 eV lower (about 14% of a typical barrier) in 24, and that much higher in 11. Only 10 of the lower ones were converged saddles that lead to the products, and those were at most 0.5 eV lower.", "As a test of the program alone, VASP made r²SCAN+rVV10 single points on the same structures for 1099 steps of smaller fragments without spin. Its barriers differed from our DFT code's by a mean 0.004 eV (0.6% of their mean size), and by at most 0.03."], "outcome": "The top is a saddle that was converged on DFT's forces, with a negative curvature along its mode. DFT relaxations from its two sides gave the structures before and after it. Those could stop at 0.05 eV/Å, so either may be a shelf and no true minimum.", "top_above_the_reactants_eV": {"rev-vdW-DF2": 0.65, "r²SCAN+rVV10": 0.65, "optB88-vdW": 0.66, "RPBE": 0.71, "range": "0.06 eV, 9% of their mean size (0.01 eV without RPBE)"}, "reaction_energy_eV": {"rev-vdW-DF2": -1.46, "r²SCAN+rVV10": -1.59, "optB88-vdW": -1.47, "RPBE": -1.41, "range": "0.18 eV, 12% of their mean size (0.13 eV without RPBE)", "signs": "agree"}, "rates": {"about": "By transition-state theory, at kT/h over the highest in free energy of the top and the two sides, with no tunnelling, diffusion or count of equivalent paths. Where two fragments meet, a constant is per site, and is to be multiplied by both coverages. The adsorbate's atoms vibrate harmonically on a rigid slab, with imaginary modes and those under 50 cm⁻¹ raised to that, which understates the entropy of what is loosely bound.", "°C": [200, 300, 400], "forward": {"rev-vdW-DF2_zero_point_change_to_the_top_eV": -0.06, "rev-vdW-DF2_prefactor_over_the_top_at_300_°C_per_s": "1.1e+13", "log10_rate_constant_per_s": {"rev-vdW-DF2": [6.7, 7.9, 8.7], "r²SCAN+rVV10": [6.6, 7.8, 8.6], "optB88-vdW": [6.6, 7.8, 8.6], "RPBE": [6.1, 7.3, 8.2], "range": [0.6, 0.6, 0.5], "range_without_RPBE": [0.1, 0.1, 0.1]}}, "backward": {"rev-vdW-DF2_zero_point_change_to_the_top_eV": -0.03, "rev-vdW-DF2_prefactor_over_the_top_at_300_°C_per_s": "1.6e+13", "log10_rate_constant_per_s": {"rev-vdW-DF2": [-8.9, -5.0, -2.3], "r²SCAN+rVV10": [-10.4, -6.3, -3.3], "optB88-vdW": [-9.2, -5.2, -2.4], "RPBE": [-9.0, -5.1, -2.3], "range": [1.5, 1.3, 1.0], "range_without_RPBE": [1.5, 1.3, 1.0]}}}, "in_rev-vdW-DF2": {"apart": {"HCO*": "C to 2 Mo; O to 1 Si", "CH*": "C to 2 Mo and 1 Si", "O*": "O to 2 Mo and 1 Si"}, "along_the_path": {"before": {"eV_against_the_top_on_the_structures_mesh": -0.64, "parting_C1–O3_Å": 1.4, "bonded": "C to 2 Mo; O to 1 Si"}, "top": {"eV_against_the_top_on_the_structures_mesh": 0.0, "parting_C1–O3_Å": 1.71, "bonded": "C to 2 Mo; O to 2 Mo and 1 Si"}, "after": {"eV_against_the_top_on_the_structures_mesh": -1.52, "parting_C1–O3_Å": 2.48, "bonded": "C to 2 Mo and 1 Si; O to 2 Mo and 1 Si"}}, "at_the_top": {"bonds_to_the_slab_Å": {"C1–Mo(s)": [2.06, 2.06], "O3–Si(s)": [1.77], "O3–Mo(s)": [2.28, 2.28]}, "own_bonds_Å": {"C1–H2": 1.1, "C1–O3": 1.71}, "bader_charge_e": -1.51, "bader_charges_e": {"C1": -0.43, "H2": 0.1, "O3": -1.19}, "work_function_eV": {"clean": 4.92, "with_it": 4.77}, "d_band_centre_of_the_bonded_atoms_when_clean_eV": -0.32, "largest_move_of_a_slab_atom_Å": 0.18, "wavenumbers_cm-1": "411i 202 215 388 467 607 695 918 3046", "structure_Å": "C1 0.00 0.00 0.59; H2 0.13 -0.12 1.67; O3 -1.24 1.15 0.33; Mo(s) 0.71 1.29 -0.86; Mo(s) -1.24 -0.80 -0.86; Si(s) -2.19 2.03 -0.89"}}, "run_times": ["a search for a fragment's poses with the learned potential PET-MAD (57 atoms): 135 s on 16 vCPUs (Intel Xeon).", "a search for a step's saddles with the learned potential PET-MAD (57 atoms): 283 s on 16 vCPUs (AMD EPYC).", "rev-vdW-DF2 search for a saddle and its ends in our DFT code, with the learned potential PET-MAD choosing the steps (57 atoms): 785 s on 16 vCPUs (Intel Xeon).", "rev-vdW-DF2 relaxation of a slab in our DFT code (54 atoms): 20 s on 16 vCPUs (AMD EPYC).", "rev-vdW-DF2 single point on a slab in our DFT code, with a search for lower electronic states, 3 runs (54 to 57 atoms): 14 to 285 s each on 16 vCPUs (AMD EPYC, Intel Xeon).", "r²SCAN+rVV10 single point on a slab in our DFT code, with a search for lower electronic states, 2 runs (54 to 57 atoms): 67 to 105 s each on 16 vCPUs (AMD EPYC, Intel Xeon).", "optB88-vdW single point on a slab in our DFT code, with a search for lower electronic states, 2 runs (54 to 57 atoms): 19 to 84 s each on 16 vCPUs (AMD EPYC, Intel Xeon).", "RPBE single point on a slab in our DFT code, with a search for lower electronic states, 2 runs (54 to 57 atoms): 16 to 20 s each on 16 vCPUs (AMD EPYC).", "searches for saddles and their ends with a learned potential, and not DFT (57 atoms): 12 s on one shared H100.", "rev-vdW-DF2 force constants of an adsorbate by finite differences in our DFT code (57 atoms): 499 s on 16 vCPUs (Intel Xeon)."]}